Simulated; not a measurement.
{"property": "hyperfine couplings of a paramagnetic defect, as ESR and ENDOR would see them", "host": "β-Si₃N₄", "formula": "Si3N4", "defect": "Rh on a site of Si", "symbol": "Rh_Si", "charge": 0, "spin_S": "1/2", "method": "Every coupling is calculated by DFT, and not measured, in the plane-wave PAW program VASP 6.6.1 (a patched build), with the tensors as in Szász, Hornos, Marsman and Gali (Phys. Rev. B 88, 075202). Each is under its method's name: the screened hybrid HSE06; DD-PBE0, an unscreened hybrid with a share of 1/ε∞ = 0.248 of exact exchange (with ε∞ from r²SCAN in our DFT code); the meta-GGA r²SCAN; or the GGA PBEsol. With less exact exchange a trapped carrier tends to spread further. The cell has 168 sites, on r²SCAN's lattice from our DFT code, with the Γ point alone, a cutoff of 400 eV and the PAW files N, Rh_sv_GW and Si_GW. The starting structure and the spin came from an earlier search over sites, shapes and spins, in r²SCAN and HSE06 in our DFT code. HSE06 relaxed it at that spin, aiming at forces under 0.05 eV/Å. Each method was then made self-consistent at that one structure and spin, from HSE06's orbitals. The contact term includes VASP's perturbative term for the core's polarisation at N and Rh, which VASP finds with a GGA's potential in every method. It leaves out the frozen core's polarisation at Si. The calculation is scalar-relativistic, with no spin–orbit coupling, and so has no g shift and no orbital term. It has no vibrations either. Nuclear spins, moments and abundances are from EasySpin's table, after Stone (IAEA INDC(NDS)-0658 and 0650).", "lab_check": "For transition-metal guests' own nuclei, the method missed its check against 28 measured couplings: HSE06's median error in a coupling's size was 39%, with 8 within 30%. DD-PBE0's was 39%, r²SCAN's 51% and PBEsol's 48%. Even the 16 d³ and d⁵ ions of V to Fe, which have little orbital moment, were all too small in size in HSE06, by 30 to 57%. The 5 d⁷ and d⁸ ions of Co, Ni and Cu, whose orbital term is left out, were all too large, by 15 to 216%. For nuclei other than transition-metal guests' own, the method passed its check against 73 measured couplings of 45 centres: HSE06's median error in a coupling's size was 7%, with 65 within 30%. DD-PBE0's was 7%, r²SCAN's 10% and PBEsol's 19%. HSE06's median error in 16 measured quadrupole couplings' sizes was 8%, and 58 of 71 centres had the point group of their source's model. Signs weren't checked, and many of the measured values were read from abstracts or from others' tables. Another 8 measured centres have no finished calculation.", "known_error": "In tests in HSE06 on a few centres, the largest coupling of the atom with the most spin changed by up to 7% in a cell twice as large (5 centres, in SiC, AlN, Si₃N₄ and HfO₂), by up to 3% with a higher cutoff and finer grids (9 centres), and by under 1% when relaxed further (10). In the first two of those tests, weaker couplings changed by up to 11% and 6%. All of those were at the Γ point. For five more centres in smaller cells of InGaZnO₄, In₂O₃ and ZnO, three of them at a mean-value point, the higher cutoff and finer grids changed none by over 4%. In narrower gaps the spin reaches further, and the errors are larger: for Se⁺ in Si, in PBEsol, 512 sites on a mesh changed the nearest Si's coupling by about 20%, and a weaker one by over a factor of two. Each PAW file was tested on a few small radicals or free ions, against all-electron X2C in PySCF in the same functional, with the coupling's operator by our own code. Each isotope below has VASP's error in a for the worst test with s-like spin, and for the worst with pure p or d spin, whose a comes from polarisation alone, where there was such a test. Those errors are percentages of the all-electron HSE06 value, and a positive one lies on the side away from zero. With p or d spin, much of r²SCAN's and PBEsol's difference from HSE06 in a is this error in the core's treatment, so b and the atoms' spins compare the functionals more fairly. The field gradients weren't tested in that way. Quadrupole couplings of B, Zn, Ga, Ge and In may be somewhat off. Searching 47 defects again, with three times the random moves, found a state that was over 0.1 eV lower at 5 of their 154 stable charges (3%), all in oxides.", "definitions": "Couplings are for H = S·A·I, with the state's whole spin S, and include the sign of the isotope's magnetic moment. The isotropic part a is the contact term. The axial part b is half of the dipolar principal value of largest size, so an axial tensor has a + 2b along its axis and a − b across it. At g = 2, 28.0 MHz splits a line by 1 mT. Vzz is the electric field gradient's principal value of largest size, and η is |Vxx − Vyy|/|Vzz|. In the methods other than HSE06, b and Vzz are from the principal values whose axes lie nearest to HSE06's. An atom's spin is the net spin, in electrons, of all the space that is nearer to it than to any other atom, so a vacancy's is shared among its neighbours. The parts by angular momentum are those within its PAW sphere, which misses much of a diffuse orbital and can take in some of a neighbour's. Places are in Å from the defect's middle. They and the axes are in the Cartesian frame of the primitive cell below. A small v is a vacancy.", "notes": ["Spin lies in the d shell of Rh. Except in high-spin d⁵ and octahedral d³, the missing orbital term can change its couplings by up to a factor of three, or even their sign."], "structure_in_HSE06": {"in_words": "One Rh lies 0.32 Å from a 4-fold site of Si, with 4 N at 1.84 to 2.00 Å.", "atoms_as_element_x_y_z_spin": ["Rh 0.00 0.00 0.00 0.57", "N 1.28 -1.32 -0.01 0.09", "N -0.50 1.01 -1.59 0.09", "N -0.50 1.01 1.59 0.09", "N -1.64 -1.15 0.00 0.05"]}, "spin_on_all_atoms_by_element": {"HSE06": {"N": 0.39, "Rh": 0.57, "Si": 0.04}, "DD-PBE0": {"N": 0.39, "Rh": 0.57, "Si": 0.04}, "r²SCAN": {"N": 0.4, "Rh": 0.55, "Si": 0.05}, "PBEsol": {"N": 0.43, "Rh": 0.51, "Si": 0.06}}, "isotopes": {"¹⁰³Rh": {"I": "1/2", "γ/2π_MHz/T": -1.348, "natural_abundance_percent": 100.0, "tests_on_radicals": {"with pure d spin": {"all_electron_a_in_HSE06_MHz": 95.3, "VASP's_error_percent": {"HSE06": 2, "r²SCAN": 7, "PBEsol": 1}}}}, "¹⁴N": {"I": "1", "γ/2π_MHz/T": 3.078, "Q_barn": 0.02044, "natural_abundance_percent": 99.632, "tests_on_radicals": {"with s-like spin": {"all_electron_a_in_HSE06_MHz": 127, "VASP's_error_percent": {"HSE06": 2, "r²SCAN": 13, "PBEsol": 5}}, "with pure p spin": {"all_electron_a_in_HSE06_MHz": 26.2, "VASP's_error_percent": {"HSE06": 6, "r²SCAN": 67, "PBEsol": 22}}, "VASP's_error_in_b_in_HSE06_percent": 3}}, "²⁹Si": {"I": "1/2", "γ/2π_MHz/T": -8.465, "natural_abundance_percent": 4.6832, "tests_on_radicals": {"with s-like spin": {"all_electron_a_in_HSE06_MHz": -416, "VASP's_error_percent": {"HSE06": 1, "r²SCAN": -5, "PBEsol": 2}}, "with pure p spin": {"all_electron_a_in_HSE06_MHz": -145, "VASP's_error_percent": {"HSE06": 3, "r²SCAN": -15, "PBEsol": 8}}, "VASP's_error_in_b_in_HSE06_percent": -1}}}, "about_the_shells": "No symmetry was imposed on the runs. The approximate point group has those of the crystal's operations that keep the nearby atoms within 0.07 Å (0.2 Å in a flexible network, if its bonds match), and the main spins and their couplings within 15%, in HSE06 or on a mesh if one was run. Spins and tensors are averaged over it, since the supercell and its k-point often have less symmetry than the defect. Where they split like nuclei by more than that, the group found is too low. A shell is the nuclei of one element that lie about as far from the defect's middle and whose principal values match within about 5% of the largest, by symmetry or by chance. Its values are their mean, and its place, neighbours and axis are those of one of them. Only the defect's own atoms, those with the most spin and the most strongly coupled are given, and none that lies nearly as close to the defect's image in the next cell. The values are for one frozen structure, whose spin can be gathered on fewer atoms than ESR finds. A real centre that hops or tunnels between like distortions shows their average, and one on another of the host's sites may differ.", "approximate_point_group": "Cs", "shells": [{"nucleus": "¹⁰³Rh", "count": 1, "role": "the defect's own and the one with the most spin in HSE06", "place_Å": "0.00 0.00 0.00", "neighbours": "4 N at 1.84 to 2.00 Å", "spin_on_each_atom": {"HSE06": 0.57, "DD-PBE0": 0.57, "r²SCAN": 0.551, "PBEsol": 0.511}, "spin_in_its_sphere_in_HSE06": {"s": 0.001, "p": 0.045, "d": 0.495, "f": 0.001}, "isotropic_a_MHz": {"HSE06": 31.9, "DD-PBE0": 33.4, "r²SCAN": 33.7, "PBEsol": 17.9}, "core's_part_of_a_in_HSE06_MHz": 11.5, "axial_b_MHz": {"HSE06": 16.7, "DD-PBE0": 16.7, "r²SCAN": 14.4, "PBEsol": 14.1}, "principal_values_in_HSE06_MHz": [65.3, 22.7, 7.73], "axis_of_b_in_HSE06": "0.63 0.78 0.00"}, {"nucleus": "¹⁴N", "count": 1, "place_Å": "1.28 -1.32 -0.01", "from_the_nearest_atom_with_the_most_spin_Å": 1.84, "neighbours": "2 Si at 1.71 to 1.72 Å and 1 Rh at 1.84 Å", "spin_on_each_atom": {"HSE06": 0.09, "DD-PBE0": 0.09, "r²SCAN": 0.082, "PBEsol": 0.085}, "spin_in_its_sphere_in_HSE06": {"s": 0.006, "p": 0.05}, "isotropic_a_MHz": {"HSE06": 16.0, "DD-PBE0": 16.0, "r²SCAN": 16.4, "PBEsol": 11.8}, "core's_part_of_a_in_HSE06_MHz": -3.82, "axial_b_MHz": {"HSE06": 6.58, "DD-PBE0": 6.58, "r²SCAN": 6.49, "PBEsol": 5.24}, "principal_values_in_HSE06_MHz": [29.2, 11.5, 7.35], "axis_of_b_in_HSE06": "-0.63 0.77 0.00", "quadrupole_coupling_eQVzz/h_MHz": {"HSE06": 0.77, "DD-PBE0": 0.77, "r²SCAN": 0.77, "PBEsol": 0.69}, "η_in_HSE06": 0.53}, {"nucleus": "²⁹Si", "count": 2, "place_Å": "-0.55 2.70 1.47", "from_the_nearest_atom_with_the_most_spin_Å": 3.13, "neighbours": "4 N at 1.69 to 1.74 Å", "spin_on_each_atom": {"HSE06": 0.01, "DD-PBE0": 0.01, "r²SCAN": 0.01, "PBEsol": 0.011}, "spin_in_its_sphere_in_HSE06": {"s": 0.002, "p": 0.003, "d": 0.004}, "isotropic_a_MHz": {"HSE06": -20.7, "DD-PBE0": -20.8, "r²SCAN": -22.1, "PBEsol": -24.3}, "axial_b_MHz": {"HSE06": -1.74, "DD-PBE0": -1.75, "r²SCAN": -1.73, "PBEsol": -1.62}, "principal_values_in_HSE06_MHz": [-24.1, -19.1, -18.7], "axis_of_b_in_HSE06": "0.27 0.95 -0.16"}, {"nucleus": "¹⁴N", "count": 2, "place_Å": "-0.50 1.01 1.59", "from_the_nearest_atom_with_the_most_spin_Å": 1.95, "neighbours": "2 Si at 1.69 to 1.71 Å and 1 Rh at 1.95 Å", "spin_on_each_atom": {"HSE06": 0.091, "DD-PBE0": 0.091, "r²SCAN": 0.094, "PBEsol": 0.091}, "spin_in_its_sphere_in_HSE06": {"s": 0.004, "p": 0.054}, "isotropic_a_MHz": {"HSE06": 6.87, "DD-PBE0": 6.86, "r²SCAN": 9.43, "PBEsol": 5.68}, "core's_part_of_a_in_HSE06_MHz": -4.27, "axial_b_MHz": {"HSE06": 5.52, "DD-PBE0": 5.52, "r²SCAN": 5.85, "PBEsol": 4.9}, "principal_values_in_HSE06_MHz": [17.9, 2.59, 0.11], "axis_of_b_in_HSE06": "0.66 -0.60 -0.45", "quadrupole_coupling_eQVzz/h_MHz": {"HSE06": -2.79, "DD-PBE0": -2.79, "r²SCAN": -2.65, "PBEsol": -2.49}, "η_in_HSE06": 0.85}, {"nucleus": "²⁹Si", "count": 1, "place_Å": "0.88 -2.99 0.00", "from_the_nearest_atom_with_the_most_spin_Å": 3.11, "neighbours": "4 N at 1.71 to 1.72 Å", "spin_on_each_atom": {"HSE06": 0.006, "DD-PBE0": 0.006, "r²SCAN": 0.006, "PBEsol": 0.007}, "spin_in_its_sphere_in_HSE06": {"s": 0.001, "p": 0.003, "d": 0.002}, "isotropic_a_MHz": {"HSE06": -9.98, "DD-PBE0": -10.1, "r²SCAN": -11.1, "PBEsol": -11.9}, "axial_b_MHz": {"HSE06": -1.73, "DD-PBE0": -1.74, "r²SCAN": -1.72, "PBEsol": -1.66}, "principal_values_in_HSE06_MHz": [-13.5, -8.39, -8.11], "axis_of_b_in_HSE06": "0.44 0.90 0.00"}, {"nucleus": "²⁹Si", "count": 2, "place_Å": "-0.35 -0.04 -2.94", "from_the_nearest_atom_with_the_most_spin_Å": 2.96, "neighbours": "4 N at 1.71 to 1.75 Å", "spin_on_each_atom": {"HSE06": 0.003, "DD-PBE0": 0.003, "r²SCAN": 0.003, "PBEsol": 0.004}, "spin_in_its_sphere_in_HSE06": {"s": 0.001, "p": 0.001, "d": 0.001}, "isotropic_a_MHz": {"HSE06": -7.5, "DD-PBE0": -7.57, "r²SCAN": -8.1, "PBEsol": -9.31}, "axial_b_MHz": {"HSE06": -0.9, "DD-PBE0": -0.9, "r²SCAN": -0.87, "PBEsol": -0.88}, "principal_values_in_HSE06_MHz": [-9.31, -6.71, -6.49], "axis_of_b_in_HSE06": "0.36 0.18 0.92"}, {"nucleus": "¹⁴N", "count": 1, "place_Å": "-1.64 -1.15 0.00", "from_the_nearest_atom_with_the_most_spin_Å": 2.0, "neighbours": "2 Si at 1.73 Å and 1 Rh at 2.00 Å", "spin_on_each_atom": {"HSE06": 0.055, "DD-PBE0": 0.055, "r²SCAN": 0.062, "PBEsol": 0.078}, "spin_in_its_sphere_in_HSE06": {"s": 0.001, "p": 0.034}, "isotropic_a_MHz": {"HSE06": 0.86, "DD-PBE0": 0.78, "r²SCAN": 2.83, "PBEsol": 1.16}, "core's_part_of_a_in_HSE06_MHz": -2.8, "axial_b_MHz": {"HSE06": 3.52, "DD-PBE0": 3.51, "r²SCAN": 3.78, "PBEsol": 4.1}, "principal_values_in_HSE06_MHz": [7.89, -3.22, -2.09], "axis_of_b_in_HSE06": "-0.18 0.98 0.00", "quadrupole_coupling_eQVzz/h_MHz": {"HSE06": -3.26, "DD-PBE0": -3.27, "r²SCAN": -3.14, "PBEsol": -2.91}, "η_in_HSE06": 0.75}, {"nucleus": "¹⁴N", "count": 1, "place_Å": "2.47 -3.65 0.00", "from_the_nearest_atom_with_the_most_spin_Å": 4.41, "neighbours": "3 Si at 1.72 Å", "spin_on_each_atom": {"HSE06": 0.017, "DD-PBE0": 0.017, "r²SCAN": 0.019, "PBEsol": 0.02}, "spin_in_its_sphere_in_HSE06": {"s": 0.001, "p": 0.012}, "isotropic_a_MHz": {"HSE06": 4.0, "DD-PBE0": 3.99, "r²SCAN": 4.65, "PBEsol": 3.69}, "core's_part_of_a_in_HSE06_MHz": -0.87, "axial_b_MHz": {"HSE06": 0.97, "DD-PBE0": 0.96, "r²SCAN": 1.08, "PBEsol": 1.04}, "principal_values_in_HSE06_MHz": [5.94, 3.07, 2.99], "axis_of_b_in_HSE06": "-0.20 0.98 0.00", "quadrupole_coupling_eQVzz/h_MHz": {"HSE06": -2.19, "DD-PBE0": -2.2, "r²SCAN": -2.09, "PBEsol": -2.0}, "η_in_HSE06": 0.21}], "agreement_between_methods": {"about": "Each is against HSE06. The overlap is 1 − Σ|s − s′|/Σ(|s| + |s′|) over all atoms, and is 1 where their spins are the same. The counts and the mean are over the shells above that have a principal value of 5 MHz or more in HSE06, and the mean is of the changes' sizes, in the principal value whose axis lies nearest to that of HSE06's largest. DD-PBE0 has nearly HSE06's share of exact exchange in this host, so their agreement is little test.", "DD-PBE0": {"overlap_of_the_atoms'_spins": 1.0, "shells_with_the_same_sign_of_a": "8 of 8", "same_strongest_shell": true, "mean_change_in_the_largest_principal_value_percent": 1}, "r²SCAN": {"overlap_of_the_atoms'_spins": 0.97, "shells_with_the_same_sign_of_a": "8 of 8", "same_strongest_shell": true, "mean_change_in_the_largest_principal_value_percent": 11}, "PBEsol": {"overlap_of_the_atoms'_spins": 0.94, "shells_with_the_same_sign_of_a": "8 of 8", "same_strongest_shell": true, "mean_change_in_the_largest_principal_value_percent": 17}}, "host_crystal": {"space_group": "P6_3/m", "primitive_cell_Å": ["0.0000 0.0000 -2.9061", "3.8027 -6.5865 0.0000", "-7.6055 0.0000 0.0000"], "supercell_matrix": [[0, 2, 1], [0, 1, -1], [-4, -1, 0]], "nearest_image_Å": 13.2}, "run_times": ["a rough start in PBEsol or PBEsol+U, an HSE06 relaxation, and the couplings in HSE06 and then in the three other methods, in VASP (168 atoms): 2,927 s on 16 vCPUs (Intel Xeon)."]}